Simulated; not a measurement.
{"formula": "NiIr4", "space_group": "I4/m", "property": "electric field gradients and quadrupole couplings", "method": {"name": "r²SCAN", "program": "our DFT code", "known_error": "These runs use our DFT code's usual PAW data, as the ground state did."}, "notes": ["The gradients are for atoms at rest. Vzz is the tensor's principal value of largest size. A coupling is the size of eQVzz/h, for the isotope's tabulated quadrupole moment Q (Stone, IAEA, INDC(NDS)-0833, 2021).", "Spin–orbit coupling is left out, which can move the gradients at and beside Ir. In our tests it moved some heavy elements' by next to nothing, and Bi's in Bi₂Se₃ by over half.", "The gradients are those of the magnetic state, whose order, uneven filling of the orbitals or slight distortion can give a site a gradient or an asymmetry that the structure's symmetry forbids. Where it makes a site's atoms differ, the largest is given. An NQR line leaves out the hyperfine field of that order, which would split it.", "The remaining notes are on the crystal's structure and ground state.", "r²SCAN can give a metal moments that are too large, or that the real one lacks, and can choose the wrong order."], "caution": "Some of these results are doubtful; see the notes after them.", "structure": {"cell": {"a": 5.993, "c": 3.783}, "sites": [["Ni", "2a", 0, 0, 0], ["Ir", "8h", 0.2016, 0.3983, 0]], "relaxed_in": "r²SCAN", "starting_structure": "a calculated one from the Alexandria database"}, "values": {"sites": {"Ni": {"Vzz_1e21_V_per_m2": 0.44, "asymmetry": 0.0, "isotope": "61Ni", "quadrupole_coupling_size_MHz": 1.74, "highest_NQR_line_MHz": 0.869}, "Ir": {"Vzz_1e21_V_per_m2": -4.42, "asymmetry": 0.95, "Vzz_axis": "at right angles to c", "isotope": "191Ir", "quadrupole_coupling_size_MHz": 87.2, "highest_NQR_line_MHz": 49.8}}}, "ground_state": {"method": "r²SCAN", "program": "our DFT code", "energy_above_hull_meV_per_atom": 17, "magnetic_order": "ferromagnetic"}, "notes_on_the_results": {"notes": ["By Löwdin's projections in our DFT code, Ir's d orbitals hold 7.88 electrons, and dxy + dx²−y² − (dxz + dyz)/2 − dz² is +0.03, with z along the axis of Vzz. These counts move charge from anions to cations, so they compare only between sites with like neighbours, and to about 0.03 electron. A positive imbalance makes Vzz more positive, but uneven p orbitals, which aren't counted, often outweigh it.", "The gradient at Ir is less sure than the known error says.", "The gradient at Ni is less sure than the known error says. In our repeats of gradients over 0.3 × 10²¹ V/m² that passed our other checks, our DFT code's and VASP's sizes differed by over a quarter at 17 of 48 sites of Ni, against 4% of the sites of most other elements.", "At Ni, a coarser mesh of k-points may change the gradient by up to a quarter, or by 0.04 × 10²¹ V/m² where it is small.", "Where the asymmetry is near 1, Vzz's sign and axis say little."]}, "run_times": {"this_property": ["Our DFT code, r²SCAN single point with electric field gradients (5 atoms, 6,000 k-points, spin-polarised): 89 s on 16 vCPUs (Intel Xeon).", "Our DFT code, r²SCAN single point with electric field gradients on a coarser k-mesh as a check (5 atoms, 2,916 k-points, spin-polarised): 93 s on 4 vCPUs (Intel Xeon).", "Our DFT code, r²SCAN single point (5 atoms, 1,440 k-points, spin-polarised): 84 s on 4 vCPUs (AMD EPYC).", "Together these used 36 vCPU-minutes."]}}